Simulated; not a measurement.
{"formula": "AgPdInO4", "space_group": "Imma", "property": "spin–orbit splittings at the band edges", "method": {"name": "r²SCAN with spin–orbit coupling", "program": "dft", "known_error": "In our tests on 11 semiconductors with no atom heavier than tellurium, r²SCAN's split-off energies were typically 5% under the measured ones (in Carrier and Wei, arXiv:cond-mat/0403409), while its gaps are usually too narrow, and its spin splittings have had only one test against measurement (Sakano et al., arXiv:1205.3005)."}, "notes": ["The bands, and so the gap, were made self-consistent with spin–orbit coupling, with no atom moved.", "The crystal has an inversion, which with time reversal keeps every level twofold, so no band's spins are split.", "Coordinates of k are in the reciprocal axes of the conventional cell.", "The remaining notes are on the crystal's structure and ground state.", "r²SCAN puts Cu's and Ag's filled d levels too high, so such a compound's gap is typically 0.8 to 1.5 eV too narrow, and can close."], "structure": {"cell": {"a": 6.193, "b": 6.57, "c": 9.075}, "sites": [["Ag", "4e", 0, 0.25, 0.6389], ["Pd", "4c", 0.25, 0.25, 0.25], ["In", "4a", 0, 0, 0], ["O", "8h", 0, 0.0499, 0.242], ["O", "8i", 0.2257, 0.25, 0.027]], "relaxed_in": "r²SCAN", "starting_structure": "a calculated one from the Alexandria database"}, "values": {"r²SCAN_gap_without_the_coupling_eV": 0.37, "r²SCAN_gap_with_the_coupling_eV": 0.38, "valence_top_at": "near k = (0, 0.03, 0.42)", "conduction_bottom_at": "zone-boundary point k = (0, 0, 1)", "valence_spin_splitting_meV": 0, "valence_spin_splitting_coefficient_α_eV_Å": 0, "conduction_spin_splitting_meV": 0, "conduction_spin_splitting_coefficient_α_eV_Å": 0}, "ground_state": {"method": "r²SCAN", "program": "dft", "energy_above_hull_meV_per_atom": 74, "magnetic_order": "none"}, "notes_on_the_results": {"notes": ["Without the coupling, neither edge is a threefold level that lies clear of the other bands, so no split-off energy is given."]}, "run_times": {"this_property": ["r²SCAN+SOC single point with band energies (14 atoms, 75 k-points, with a search for the band edges over many further k-points): 21 s on 16 vCPUs (AMD EPYC)."]}}